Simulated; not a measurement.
{"formula": "Cu2O", "space_group": "Fd-3m", "property": "band gap under pressure", "method": {"name": "r²SCAN, from cells of slightly less and more volume with the shape and atoms relaxed, at 0 K", "program": "dft", "known_error": "In our tests of r²SCAN on nine mostly stiff crystals without moments, the gap's dE/d ln V was on average 1.0 eV from the measured one and its dE/dP 7 meV per GPa, though a soft crystal's error per GPa can be many times that."}, "notes": ["The remaining notes are on the crystal's structure and ground state.", "r²SCAN binds monovalent Cu in oxides too weakly against divalent Cu and the metal, by about 0.1 eV for each Cu atom in our test against measurement. So it makes Cu₂O unstable against CuO and Cu, though the real one is stable.", "r²SCAN puts Cu's and Ag's filled d levels too high, so such a compound's gap is typically 0.8 to 1.5 eV too narrow, and can close."], "caution": "Some of these results are doubtful; see the notes after them.", "structure": {"origin_choice": 2, "cell": {"a": 8.374}, "sites": [["Cu", "16c", 0, 0, 0], ["O", "8a", 0.125, 0.125, 0.125]], "relaxed_in": "r²SCAN", "starting_structure": "a calculated one from the Open Quantum Materials Database"}, "values": {"gap_slope_with_pressure_meV_per_GPa": 25.4, "gap_slope_with_log_volume_eV": -1.49, "least_direct_gap_slope_with_log_volume_eV": -1.49, "hydrostatic_bulk_modulus_GPa": 58.7}, "measured": ["Measured on Cu2O (cuprite, Pn-3m): bulk modulus 110 GPa (300 K, adiabatic).", "Measured on Cu2O (Pn-3m): bulk modulus 111.96 GPa (298 K, adiabatic)."], "ground_state": {"method": "r²SCAN", "program": "dft", "energy_above_hull_meV_per_atom": 241, "band_gap_eV": 1.28, "magnetic_order": "none"}, "notes_on_the_results": {"notes": ["With 2% less and more volume (steps of 0.02 in ln V), and the shape and atoms relaxed, the pressure changes by +1.23 and −1.12 GPa, which is a bulk modulus of 58.7 GPa.", "The r²SCAN gap changes by +30 meV when squeezed and by −30 meV when stretched, so dE/d ln V is −1.49 eV and dE/dP is 25.4 meV per GPa.", "The gap stays direct, so the least direct gap has nearly the same slope.", "In this method a strain lowers the structure's energy, so it is mechanically unstable, and these results are for it with its symmetry kept.", "The remaining notes are on the crystal's structure and ground state.", "Another structure of this formula, a measured one (COD 9007497) in space group Pn-3m, lies 215 meV per atom below the crystal."]}, "run_times": {"this_property": ["r²SCAN relaxation in a fixed cell, 3 runs (6 atoms, 7×7×7 k-mesh, 1 step): 8 to 9 s each on 4 vCPUs, summing to 26 s.", "r²SCAN single point with band energies, 3 runs (6 atoms, 4×4×4 k-mesh, bands at 22 k-points): 6 to 7 s each on 4 vCPUs (Intel Xeon), summing to 19 s.", "Together these used 3.0 vCPU-minutes."]}}